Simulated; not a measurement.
{"title": "an adsorbed RuO taking Cl from the terrace, and leaving as RuOCl, on Ru(0001) with 1 Cl on the cell's terrace", "sort": "a metal adatom's uptake of a ligand, and its desorption", "process": "chemical etching, by neutral molecules or atoms in a vacuum, with no ions, light or solvent", "equation": "*RuO + *Cl → RuOCl(g)", "notation": "A star marks an atom or group that is bound to the metal, and (g) one molecule in the gas. The adatom is written with every ligand that touches it, whether or not that also touches the terrace.", "surface": "Ru(0001), with one Ru adatom as *RuO, and 1 further Cl on the terrace in each cell (1.0 per nm²). A learned potential relaxed 240 arrangements, and DFT 3 of the lowest that have just those ligands on the adatom, a further Cl near it and a whole terrace. The lowest that kept those ligands and the terrace in DFT is used, and another form may be lower.", "series": [{"series": "A metal's adatom takes a ligand from the terrace and desorbs (the element that it takes: Cl; the atoms of that element that it already has: 0; its other ligands, which are O atoms: 1; the atoms of that element on the cell's terrace: 1)", "what_changes": "the metal and its face", "here": "Ru on Ru(0001)"}, {"series": "A metal's adatom takes a ligand from the terrace and desorbs (the metal and its face: Ru on Ru(0001); the atoms of that element that it already has: 0; its other ligands, which are O atoms: 1; the atoms of that element on the cell's terrace: 1)", "what_changes": "the element that it takes", "here": "Cl"}, {"series": "A metal's adatom takes a ligand from the terrace and desorbs (the metal and its face: Ru on Ru(0001); the element that it takes: Cl; its other ligands, which are O atoms: 1; the atoms of that element on the cell's terrace: 1)", "what_changes": "the atoms of that element that it already has", "here": 0}, {"series": "A metal's adatom takes a ligand from the terrace and desorbs (the metal and its face: Ru on Ru(0001); the element that it takes: Cl; the atoms of that element that it already has: 0; the atoms of that element on the cell's terrace: 1)", "what_changes": "its other ligands, which are O atoms", "here": 1}, {"series": "A metal's adatom takes a ligand from the terrace and desorbs (the metal and its face: Ru on Ru(0001); the element that it takes: Cl; the atoms of that element that it already has: 0; its other ligands, which are O atoms: 1)", "what_changes": "the atoms of that element on the cell's terrace", "here": 1}], "method": {"slab": "The slab was cut from the bulk crystal, with 4 atomic layers. The lowest 2 are held at the bulk's places. For this record DFT relaxed all but the 32 held atoms of the slab's 67 (Ru₆₅OCl), in a periodic cell of 10.79 by 10.79 Å at 120° (1.01 nm²) that is 22.5 Å high.", "dft": "Plane-wave PAW DFT, with a cutoff of 540 eV (around which the plane waves fade out), a 3×3 mesh of k-points shifted from Γ by 0.5 and 0.5 of a step, Gaussian smearing of 0.2 eV and a dipole correction. Each gas is one molecule in a box, at the same cutoff. Structures were converged on r²SCAN+rVV10's own forces, to 0.03 eV/Å unless a doubt says otherwise, by our optimiser, in which a learned potential only chooses the next point. Each energy is then a single point with a search for lower electronic states, magnetic ones included. The values in rev-vdW-DF2 and RPBE are such single points on r²SCAN+rVV10's structures, and not those methods' own minima or saddles. RPBE has no dispersion term, so can put a state that dispersion binds, as it does a large adsorbed molecule, far too high.", "search": "Paths were searched with the potential PET-MAD (PET-MAD-S 1.6, learned from r²SCAN without spin), with D3(BJ) added. From 2 choices of reacting atoms it relaxed 95 poses with the bonds half made, tried to climb from 3 of them to saddles, and drove the bonds from 10 other starts, and found 10 paths, repeats included. The choices were of these sorts: with Cl pulled along the terrace; with Cl pulled off the terrace. 5 of the lowest paths were then tried in DFT. Each saddle has a negative curvature in DFT, and was followed down on both sides. A lower path, or another reaction altogether, may exist. Beside those counts, a second search from 21 new starts, with another learned potential, offered DFT two further paths. DFT's choice at that stage came from it. The path from those searches leaves out a move of over 1 Å on the terrace. So a learned potential tried 252 hops, turns and uptakes, in search of a whole route, with any minima that the terrace's symmetry or an exchange of like atoms relates taken as one. DFT sized 1 route, by a few steps of relaxation at new minima, and across the proposed modes of new saddles. The record gives the best that DFT then followed, with each saddle converged and followed down on both sides. Not every saddle's vibrations were calculated, and at those without, only a few directions were tested for a second negative curvature.", "zero_point_terms": "They are harmonic, from the vibrations of 8 atoms at and around the reacting bonds, with all the others held.", "warnings": "The optimiser's points go through the program's interface for dynamics, which can warn of a trajectory's energy whenever the search jumps to an unrelated structure. A real change of electronic state at a given structure shows against its single point, and is then listed as a doubt."}, "known_errors": ["This sort of step hasn't been checked against measurements. In a related check of 14 measured bonds of H, O, Cl and I atoms to metals, r²SCAN+rVV10 overbound by a mean 12% (28% in the four with a halogen), where RPBE erred by 5%.", "In 25 such steps whose site and path were searched again, from other seeds and harder, the barrier moved by a mean 0.09 eV (16%). It fell by 0.1 to 0.2 eV in four, and rose by 0.1 to 0.5 eV in six. ", "Energies are electronic ones, extrapolated to no smearing, with no zero-point, thermal or entropy terms and no spin–orbit coupling. They hold for this slab and coverage, and the slab's size wasn't varied for this case.", "The adatom stands for one that a step edge, an ion or earlier etching has supplied, and the cost of making it isn't included. Real metals often etch through a thicker reacted layer, or as dimers and trimers, which weren't calculated."], "doubts": ["The leaving molecule has an open shell, for which semilocal DFT without spin–orbit coupling is less sure. That bears only on the energies to the gas.", "Some of these results are doubtful; see the notes after them."], "reacting_bonds": {"mechanism_searched": "The adatom binds one more Cl, which may also stay bound to the terrace. The path ends at the adsorbed RuOCl, if that has a minimum, and the desorption is then given only as an energy.", "bonds_to_form": ["Ru65–Cl67"], "bonds_free_to_break_or_stay": ["Ru53–Cl67", "Ru56–Cl67", "Ru57–Cl67"]}, "outcome": "5 saddles were found on the path. The step's largest rise is from the path's end to the products apart. At the path's end the new ligand is on 1 terrace atom.", "values": [{"quantity": "barrier", "definition": "The energy of saddle 5 less that of the surface before the step. It's the path's largest rise from a minimum to a later saddle. Each method takes its own largest such value, among the sound states that it calculated, so in RPBE it's from the surface before the step to saddle 3.", "eV": {"r²SCAN+rVV10": 0.36, "rev-vdW-DF2": 0.33, "RPBE": 0.31}, "agreement": "The slab's 2 methods with dispersion span 0.03 eV, or 8% of r²SCAN+rVV10's value.", "zero_point_term_to_add_eV": {"r²SCAN+rVV10": -0.02}}, {"quantity": "reverse barrier", "definition": "The energy of saddle 5 less that of the path's end. It's the largest such rise on the way back from the path's end, from a minimum that has the new bond, and before any clearly lower one that lacks it. Each method takes its own largest such value, among the sound states that it calculated, so in RPBE it's from the path's end to saddle 3.", "eV": {"r²SCAN+rVV10": 0.44, "rev-vdW-DF2": 0.44, "RPBE": 0.55}, "agreement": "The slab's 2 methods with dispersion span 0.00 eV, or 0% of r²SCAN+rVV10's value.", "zero_point_term_to_add_eV": {"r²SCAN+rVV10": -0.01}}, {"quantity": "largest rise", "definition": "Each method's own largest rise from one state to a later one, between the reactants and the products, among the states that it calculated. In r²SCAN+rVV10 it's from the path's end to the products apart.", "eV": {"r²SCAN+rVV10": 5.65, "rev-vdW-DF2": 5.64, "RPBE": 4.12}, "agreement": "The slab's 2 methods with dispersion span 0.01 eV, or 0% of r²SCAN+rVV10's value."}, {"quantity": "reaction energy", "definition": "The energy of the products apart less that of the surface before the step. It's negative where the step releases energy. The surface after was relaxed from an earlier path's end, and may not be in its lowest form.", "eV": {"r²SCAN+rVV10": 5.58, "rev-vdW-DF2": 5.53, "RPBE": 3.88}, "agreement": "The slab's 2 methods with dispersion agree on the sign, and span 0.05 eV, or 1% of r²SCAN+rVV10's value. RPBE, without dispersion, has the same sign as r²SCAN+rVV10."}, {"quantity": "reaction energy before anything leaves"}, {"quantity": "desorption energy of what leaves", "definition": "The energy of the products apart less that of the path's end. It includes the surface's relaxation afterwards, and no barrier to it was searched for. The path's end may not be the adsorbed product's lowest form.", "eV": {"r²SCAN+rVV10": 5.65, "rev-vdW-DF2": 5.64, "RPBE": 4.12}, "agreement": "The slab's 2 methods with dispersion agree on the sign, and span 0.01 eV, or 0% of r²SCAN+rVV10's value. RPBE, without dispersion, has the same sign as r²SCAN+rVV10."}], "rate_constants": {"about": "log₁₀ of rates in s⁻¹ over one saddle at one site, by harmonic transition-state theory. Each takes its method's energies, and r²SCAN+rVV10's quantum vibrations of the atoms that the zero-point terms cover, with those under 50 cm⁻¹ raised to that. The spread is that of the methods with dispersion. It isn't the whole error, since tunnelling, other paths, anharmonic motion and the other atoms' entropy are left out. None is given where a barrier is too low for the theory, or from a molecule that the method binds by under 3kT. They haven't been checked against measurements, and aren't rates of growth or etching.", "tables": [{"of": "From the surface before the step over saddle 5. The products lie above this saddle, so the whole step can be far slower. In RPBE another of the path's rises is larger, so there the step can be slower than this.", "rates": [{"celsius": 25, "log10_per_second": {"r²SCAN+rVV10": 6.9, "rev-vdW-DF2": 7.5, "RPBE": 8.7}, "spread_in_decades": 0.6}, {"celsius": 250, "log10_per_second": {"r²SCAN+rVV10": 9.5, "rev-vdW-DF2": 9.9, "RPBE": 10.5}, "spread_in_decades": 0.4}, {"celsius": 600, "log10_per_second": {"r²SCAN+rVV10": 10.9, "rev-vdW-DF2": 11.1, "RPBE": 11.5}, "spread_in_decades": 0.2}]}, {"of": "Backwards from the path's end over saddle 5. In RPBE another of the path's rises is larger, so there the step can be slower than this.", "rates": [{"celsius": 25, "log10_per_second": {"r²SCAN+rVV10": 5.2, "rev-vdW-DF2": 5.1, "RPBE": 4.1}, "spread_in_decades": 0.1}, {"celsius": 250, "log10_per_second": {"r²SCAN+rVV10": 8.3, "rev-vdW-DF2": 8.3, "RPBE": 7.7}, "spread_in_decades": 0.0}, {"celsius": 600, "log10_per_second": {"r²SCAN+rVV10": 10.0, "rev-vdW-DF2": 10.0, "RPBE": 9.7}, "spread_in_decades": 0.0}]}]}, "notes": ["A separate search found no form of the adsorbed product that lies more than 0.05 eV below the path's end in r²SCAN+rVV10.", "In rev-vdW-DF2 the atoms' moments differ much from r²SCAN+rVV10's in the leaving gas."], "states": {"about": "All of these are r²SCAN+rVV10's, unless a key names another method. An atom's number is its place in the cell, and a bonded neighbour is any atom within about 1.3 times the sum of the covalent radii, which at a saddle can be a mere contact. Energies count from the surface before the step, with any arriving gas far away. An imaginary wavenumber is from DFT's curvature along a direction that the optimiser's model gave, so its size is a lower limit. Atoms' moments are Hirshfeld's. Where a molecule has no bound empty level, its LUMO is a state of its box. A d band's centre is taken from 10 eV below the Fermi level to 5 eV above. The dipole is the whole cell's, and is positive where its positive end is on top.", "in_order": [{"state": "the surface before the step", "is": "a minimum", "energy_eV": 0.0, "lengths_Å": {"Ru65–Cl67": 4.34, "Ru53–Cl67": 4.52, "Ru56–Cl67": 2.45, "Ru57–Cl67": 3.68}, "bonded_neighbours_Å": {"Ru53": "9 Ru at 2.58 to 2.71", "Ru56": "Cl67 2.45, 9 Ru at 2.58 to 2.74", "Ru57": "9 Ru at 2.52 to 2.73", "Ru65": "O66 1.83, Ru58 2.33, Ru54 2.35, Ru59 2.53", "Cl67": "Ru56 2.45, Ru55 2.48, Ru60 2.48"}, "bader_charges_e": {"Ru53": -0.06, "Ru56": 0.09, "Ru57": -0.03, "Ru65": 0.4, "Cl67": -0.47}, "work_function_eV": 4.97, "d_band_centres_from_the_fermi_level_eV": {"Ru53": -1.6, "Ru56": -1.79, "Ru57": -1.73, "Ru65": -1.73}, "dipole_e_Å": 0.11}, {"state": "the path's start", "is": "a minimum", "energy_eV": 0.0, "lengths_Å": {"Ru65–Cl67": 4.34, "Ru53–Cl67": 4.52, "Ru56–Cl67": 2.45, "Ru57–Cl67": 3.68}}, {"state": "saddle 1", "is": "a saddle", "energy_eV": 0.21, "lengths_Å": {"Ru65–Cl67": 4.99, "Ru53–Cl67": 4.06, "Ru56–Cl67": 2.42, "Ru57–Cl67": 3.03}, "angles_deg": {"Ru53–Cl67–Ru65": 143, "Ru56–Cl67–Ru65": 103, "Ru57–Cl67–Ru65": 126}, "imaginary_wavenumber_per_cm": 88, "bonded_neighbours_Å": {"Ru53": "9 Ru at 2.57 to 2.71", "Ru56": "Cl67 2.42, 9 Ru at 2.58 to 2.74", "Ru57": "9 Ru at 2.53 to 2.72", "Ru65": "O66 1.84, Ru58 2.33, Ru54 2.34, Ru59 2.52", "Cl67": "Ru56 2.42, Ru60 2.42"}, "bader_charges_e": {"Ru53": -0.06, "Ru56": 0.1, "Ru57": 0.02, "Ru65": 0.4, "Cl67": -0.48}, "work_function_eV": 5.01, "dipole_e_Å": 0.08, "other_bonds_since_the_reactants": "Ru55–Cl67 parted"}, {"state": "intermediate 1", "is": "a minimum", "energy_eV": 0.09, "lengths_Å": {"Ru65–Cl67": 5.25, "Ru53–Cl67": 3.71, "Ru56–Cl67": 2.47, "Ru57–Cl67": 2.48}, "other_bonds_since_the_reactants": "Ru55–Cl67 parted"}, {"state": "saddle 2", "is": "a saddle", "energy_eV": 0.23, "lengths_Å": {"Ru65–Cl67": 5.32, "Ru53–Cl67": 3.68, "Ru56–Cl67": 2.47, "Ru57–Cl67": 2.48}, "angles_deg": {"Ru53–Cl67–Ru65": 39, "Ru56–Cl67–Ru65": 87, "Ru57–Cl67–Ru65": 56}, "imaginary_wavenumber_per_cm": 131, "bonded_neighbours_Å": {"Ru53": "9 Ru at 2.57 to 2.71", "Ru56": "Cl67 2.47, 9 Ru at 2.57 to 2.72", "Ru57": "Cl67 2.48, 9 Ru at 2.57 to 2.73", "Ru65": "O66 1.90, Ru54 2.28, Ru58 2.42, Ru59 2.52", "Cl67": "Ru56 2.47, Ru60 2.48, Ru57 2.48"}, "bader_charges_e": {"Ru53": -0.04, "Ru56": 0.08, "Ru57": 0.08, "Ru65": 0.34, "Cl67": -0.47}, "work_function_eV": 4.87, "dipole_e_Å": 0.17, "other_bonds_since_the_reactants": "Ru55–Cl67 parted"}, {"state": "intermediate 2", "is": "a minimum", "energy_eV": 0.17, "lengths_Å": {"Ru65–Cl67": 5.34, "Ru53–Cl67": 3.66, "Ru56–Cl67": 2.47, "Ru57–Cl67": 2.47}, "other_bonds_since_the_reactants": "Ru55–O66 formed, and Ru55–Cl67 parted"}, {"state": "saddle 3", "is": "a saddle", "energy_eV": 0.33, "lengths_Å": {"Ru65–Cl67": 4.69, "Ru53–Cl67": 3.06, "Ru56–Cl67": 2.41, "Ru57–Cl67": 2.44}, "angles_deg": {"Ru53–Cl67–Ru65": 47, "Ru56–Cl67–Ru65": 105, "Ru57–Cl67–Ru65": 70}, "imaginary_wavenumber_per_cm": 84, "bonded_neighbours_Å": {"Ru53": "9 Ru at 2.57 to 2.73", "Ru56": "Cl67 2.41, 9 Ru at 2.57 to 2.75", "Ru57": "Cl67 2.44, 9 Ru at 2.58 to 2.72", "Ru65": "O66 2.00, Ru54 2.28, Ru58 2.44, Ru59 2.49", "Cl67": "Ru56 2.41, Ru57 2.44"}, "bader_charges_e": {"Ru53": 0.01, "Ru56": 0.1, "Ru57": 0.1, "Ru65": 0.29, "Cl67": -0.49}, "work_function_eV": 4.84, "dipole_e_Å": 0.18, "other_bonds_since_the_reactants": "Ru55–O66 formed, and Ru55–Cl67 and Ru60–Cl67 parted"}, {"state": "intermediate 3", "is": "a minimum", "energy_eV": 0.2, "lengths_Å": {"Ru65–Cl67": 4.13, "Ru53–Cl67": 2.49, "Ru56–Cl67": 2.45, "Ru57–Cl67": 2.49}, "other_bonds_since_the_reactants": "Ru55–O66 formed, and Ru55–Cl67 and Ru60–Cl67 parted"}, {"state": "saddle 4", "is": "a saddle", "energy_eV": 0.3, "lengths_Å": {"Ru65–Cl67": 4.06, "Ru53–Cl67": 2.48, "Ru56–Cl67": 2.46, "Ru57–Cl67": 2.49}, "angles_deg": {"Ru53–Cl67–Ru65": 57, "Ru56–Cl67–Ru65": 122, "Ru57–Cl67–Ru65": 81}, "imaginary_wavenumber_per_cm": 133, "bonded_neighbours_Å": {"Ru53": "Cl67 2.48, 9 Ru at 2.60 to 2.75", "Ru56": "Cl67 2.46, 9 Ru at 2.57 to 2.73", "Ru57": "Cl67 2.49, 9 Ru at 2.58 to 2.72", "Ru65": "O66 1.89, Ru54 2.29, Ru58 2.42, Ru59 2.51", "Cl67": "Ru56 2.46, Ru53 2.48, Ru57 2.49"}, "bader_charges_e": {"Ru53": 0.07, "Ru56": 0.09, "Ru57": 0.08, "Ru65": 0.35, "Cl67": -0.49}, "work_function_eV": 4.85, "dipole_e_Å": 0.18, "other_bonds_since_the_reactants": "Ru55–Cl67 and Ru60–Cl67 parted"}, {"state": "intermediate 4", "is": "a minimum", "energy_eV": 0.17, "lengths_Å": {"Ru65–Cl67": 3.97, "Ru53–Cl67": 2.48, "Ru56–Cl67": 2.46, "Ru57–Cl67": 2.48}, "other_bonds_since_the_reactants": "Ru55–Cl67 and Ru60–Cl67 parted"}, {"state": "saddle 5", "is": "a saddle", "energy_eV": 0.36, "lengths_Å": {"Ru65–Cl67": 3.16, "Ru53–Cl67": 2.42, "Ru56–Cl67": 3.05, "Ru57–Cl67": 2.5}, "angles_deg": {"Ru53–Cl67–Ru65": 71, "Ru56–Cl67–Ru65": 128, "Ru57–Cl67–Ru65": 94}, "imaginary_wavenumber_per_cm": 100, "bonded_neighbours_Å": {"Ru53": "Cl67 2.42, 9 Ru at 2.59 to 2.75", "Ru56": "9 Ru at 2.54 to 2.73", "Ru57": "Cl67 2.50, 9 Ru at 2.57 to 2.73", "Ru65": "O66 1.83, Ru58 2.32, Ru54 2.38, Ru59 2.62", "Cl67": "Ru53 2.42, Ru57 2.50"}, "bader_charges_e": {"Ru53": 0.08, "Ru56": 0.01, "Ru57": 0.08, "Ru65": 0.46, "Cl67": -0.52}, "work_function_eV": 4.97, "dipole_e_Å": 0.11, "other_bonds_since_the_reactants": "Ru55–Cl67 and Ru60–Cl67 parted"}, {"state": "the path's end", "is": "a minimum", "energy_eV": -0.08, "lengths_Å": {"Ru65–Cl67": 2.37, "Ru53–Cl67": 2.47, "Ru56–Cl67": 3.96, "Ru57–Cl67": 3.73}, "bonded_neighbours_Å": {"Ru53": "Cl67 2.47, 9 Ru at 2.62 to 2.74", "Ru56": "9 Ru at 2.55 to 2.73", "Ru57": "9 Ru at 2.56 to 2.74", "Ru65": "O66 1.84, Ru54 2.35, Ru58 2.35, Ru59 2.71, Cl67 2.37", "Cl67": "Ru65 2.37, Ru53 2.47"}, "bader_charges_e": {"Ru53": 0.1, "Ru56": -0.04, "Ru57": -0.03, "Ru65": 0.59, "Cl67": -0.52}, "moments_muB": {"cell": 0.38, "Ru53": 0.01, "Ru56": -0.01, "Ru57": -0.01, "Ru65": 0.31, "Cl67": 0.02}, "work_function_eV": 5.15, "dipole_e_Å": 0.01, "other_bonds_since_the_reactants": "Ru55–Cl67 and Ru60–Cl67 parted"}, {"state": "the surface after the step", "is": "a minimum", "bonded_neighbours_Å": {"Ru53": "9 Ru at 2.57 to 2.70", "Ru56": "9 Ru at 2.57 to 2.70", "Ru57": "9 Ru at 2.57 to 2.70"}, "bader_charges_e": {"Ru53": -0.06, "Ru56": -0.06, "Ru57": -0.06}, "work_function_eV": 5.15, "dipole_e_Å": 0.02}, {"state": "the leaving gas", "is": "a molecule of RuOCl", "lengths_Å": {"Ru65–Cl67": 2.22}, "bonded_neighbours_Å": {"Ru65": "O66 1.68, Cl67 2.22", "Cl67": "Ru65 2.22"}, "bader_charges_e": {"Ru65": 1.12, "Cl67": -0.48}, "moments_muB": {"molecule": 3.0, "Ru65": 2.4, "O66": 0.5}, "homo_lumo_gap_eV": {"r²SCAN+rVV10": 1.52}}]}, "structures": {"about": "Positions in Å of the reacting groups and the atoms that hold them, with the vacuum along +z. The minima and saddles are r²SCAN+rVV10's. The slab is periodic in its plane, so two bonded atoms may be printed a cell apart.", "the path's start": "Ru53 4.03 0.78 12.32; Ru54 2.56 3.02 12.37; Ru55 1.31 5.47 12.30; Ru56 5.39 -1.55 12.31; Ru57 6.75 0.82 12.30; Ru58 5.53 3.02 12.37; Ru59 4.06 5.58 12.39; Ru60 2.68 7.80 12.31; Ru65 4.07 3.67 14.05; O66 4.14 5.48 14.36; Cl67 6.71 -2.32 14.23", "saddle 1": "Ru53 4.02 0.79 12.32; Ru54 2.56 3.02 12.37; Ru55 1.32 5.44 12.28; Ru56 5.39 -1.55 12.31; Ru57 6.74 0.80 12.31; Ru58 5.53 3.02 12.37; Ru59 4.05 5.60 12.39; Ru60 2.69 7.81 12.31; Ru65 4.05 3.69 14.05; O66 4.05 5.50 14.37; Cl67 6.74 -1.47 14.32", "saddle 2": "Ru53 4.02 0.79 12.31; Ru54 2.53 2.98 12.33; Ru55 1.37 5.44 12.33; Ru56 5.39 -1.55 12.33; Ru57 6.73 0.81 12.33; Ru58 5.50 3.06 12.39; Ru59 4.04 5.59 12.39; Ru60 2.69 7.82 12.30; Ru65 3.86 3.70 14.04; O66 3.17 5.47 14.15; Cl67 6.74 -0.77 14.24", "saddle 3": "Ru53 4.03 0.77 12.31; Ru54 2.53 2.98 12.33; Ru55 1.39 5.42 12.39; Ru56 5.38 -1.55 12.31; Ru57 6.73 0.80 12.33; Ru58 5.48 3.09 12.40; Ru59 4.06 5.57 12.39; Ru60 2.71 7.82 12.29; Ru65 3.80 3.74 14.05; O66 2.81 5.47 13.95; Cl67 6.02 -0.39 14.33", "saddle 4": "Ru53 4.05 0.76 12.34; Ru54 2.52 2.99 12.33; Ru55 1.37 5.46 12.34; Ru56 5.38 -1.55 12.31; Ru57 6.73 0.80 12.33; Ru58 5.50 3.10 12.38; Ru59 4.04 5.58 12.39; Ru60 2.72 7.81 12.29; Ru65 3.86 3.70 14.05; O66 3.21 5.48 14.17; Cl67 5.41 -0.05 14.25", "saddle 5": "Ru53 4.04 0.77 12.32; Ru54 2.54 3.03 12.37; Ru55 1.32 5.46 12.30; Ru56 5.39 -1.59 12.30; Ru57 6.73 0.79 12.34; Ru58 5.53 3.07 12.32; Ru59 4.04 5.56 12.41; Ru60 2.70 7.79 12.30; Ru65 4.10 3.54 14.08; O66 4.02 5.35 14.37; Cl67 5.29 0.63 14.39", "the path's end": "Ru53 4.04 0.76 12.37; Ru54 2.53 3.05 12.34; Ru55 1.31 5.47 12.29; Ru56 5.40 -1.58 12.30; Ru57 6.78 0.78 12.30; Ru58 5.55 3.05 12.34; Ru59 4.04 5.54 12.42; Ru60 2.69 7.79 12.30; Ru65 4.04 3.43 14.11; O66 4.04 5.25 14.34; Cl67 4.04 1.16 14.81"}, "notes_on_the_results": {"doubts": ["The relaxation of the leaving gas ran out of steps, with a largest force of 0.11 eV/Å.", "The single point of the path's end has a force of 0.09 eV/Å, where the run that made its structure had 0.01. That run had no spin, and the single point has moments."]}, "run_times": ["search for an adatom's site with the learned potential PET-MAD and D3(BJ), 2 runs (67 atoms): 313 to 408 s each on 16 vCPUs (AMD EPYC).", "r²SCAN+rVV10 relaxation, with the learned potential PET-MAD choosing the steps, 9 runs (64 to 67 atoms): 140 to 364 s each on 16 vCPUs (AMD EPYC, Intel Xeon, Intel Xeon 6975P-C).", "r²SCAN+rVV10 single point, with a search for lower electronic states, 21 runs (64 to 67 atoms): 701 to 2,270 s each on 16 vCPUs (AMD EPYC, AMD EPYC 9755).", "r²SCAN+rVV10 relaxations of a molecule in the DFT code, from several shapes and spins (3 atoms): 1,505 s on 8 vCPUs (AMD EPYC).", "search for the step's paths with the learned potential PET-MAD and D3(BJ) (67 atoms): 1,434 s on 16 vCPUs (AMD EPYC).", "starts for a second search with the learned potential PET-MAD and D3(BJ) (67 atoms): 498 s on 8 vCPUs (AMD EPYC).", "searches for saddles and their ends with a learned potential, and not DFT, 6 runs (67 atoms): 22 to 89 s each on one shared H100.", "single points on a second search's paths with the learned potential PET-MAD and D3(BJ) (67 atoms): 55 s on 4 vCPUs (AMD EPYC).", "r²SCAN+rVV10 search for saddles and their ends in the DFT code, with the learned potential PET-MAD choosing the steps, 2 runs (67 atoms): 5,987 to 6,235 s each on 16 vCPUs (AMD EPYC 9755, Intel Xeon).", "r²SCAN+rVV10 relaxation of a molecule in the DFT code, with the learned potential PET-MAD choosing the steps, 5 runs (3 atoms): 195 to 371 s each on 8 vCPUs (AMD EPYC).", "r²SCAN+rVV10 single point of a molecule in the DFT code, with a search for lower electronic states, 3 runs (3 atoms): 85 to 102 s each on 8 vCPUs (AMD EPYC).", "rev-vdW-DF2 single point of a molecule in the DFT code, with a search for lower electronic states (3 atoms): 113 s on 8 vCPUs (AMD EPYC).", "RPBE single point of a molecule in the DFT code, with a search for lower electronic states (3 atoms): 51 s on 8 vCPUs (AMD EPYC).", "rev-vdW-DF2 single point, with a search for lower electronic states, 2 runs (67 atoms): 290 to 366 s each on 16 vCPUs (AMD EPYC, Intel Xeon).", "RPBE single point, with a search for lower electronic states, 2 runs (67 atoms): 260 to 331 s each on 16 vCPUs (AMD EPYC).", "rev-vdW-DF2 single points on 3 structures in the DFT code, with a search for lower electronic states (67 atoms): 1,007 s on 16 vCPUs (AMD EPYC).", "RPBE single points on 3 structures in the DFT code, with a search for lower electronic states (67 atoms): 1,191 s on 16 vCPUs (AMD EPYC).", "r²SCAN+rVV10 force constants by finite differences in the DFT code, 6 runs (64 to 67 atoms): 1,069 to 2,515 s each on 16 vCPUs (AMD EPYC, AMD EPYC 9755).", "relaxations with a learned potential, and not DFT (67 atoms): 1 s on one shared H100.", "r²SCAN+rVV10 rough relaxation of a proposed saddle across its mode in the DFT code, with the learned potential PET-MAD choosing the steps, 5 runs (67 atoms): 166 to 197 s each on 16 vCPUs (AMD EPYC 9755).", "r²SCAN+rVV10 rough relaxation of a proposed minimum in the DFT code, with the learned potential PET-MAD choosing the steps, 4 runs (67 atoms): 161 to 380 s each on 16 vCPUs (AMD EPYC 9755).", "rev-vdW-DF2 single points on 6 structures in the DFT code, with a search for lower electronic states (67 atoms): 3,165 s on 16 vCPUs (AMD EPYC 9755).", "RPBE single points on 6 structures in the DFT code, with a search for lower electronic states (67 atoms): 2,865 s on 16 vCPUs (AMD EPYC 9755)."]}